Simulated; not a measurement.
{"formula": "Tl2Ti4O9", "space_group": "C2/m", "property": "electric field gradients and quadrupole couplings", "method": {"name": "r²SCAN", "program": "dft", "known_error": "In our tests on 74 crystals, 83 quadrupole couplings of various elements lay typically 10% from the measured ones, and within 25% four times in five, though small ones can be far off."}, "notes": ["The gradients are for atoms at rest. Vzz is the tensor's principal value of largest size. A coupling is the size of eQVzz/h, for the isotope's tabulated quadrupole moment Q (Stone, IAEA, INDC(NDS)-0833, 2021). A site's number counts its element's sites in the structure's order.", "Spin–orbit coupling is left out, which can move the gradients at and beside Tl. In our tests it moved some heavy elements' by next to nothing, and Bi's in Bi₂Se₃ by over half.", "We haven't compared a gradient at Tl1 and Tl2 with measurement, so the known error doesn't cover it.", "The remaining notes are on the crystal's structure and ground state.", "In a wide-gap oxide of Ti, V, Nb, Ta, Mo or W, the gap in r²SCAN is typically 0 to 15% below the measured edge of absorption, by our tests."], "caution": "Some of these results are doubtful; see the notes after them.", "values": {"sites": {"Tl1": {"Vzz_1e21_V_per_m2": 8.84, "asymmetry": 0.27}, "Tl2": {"Vzz_1e21_V_per_m2": -3.2, "asymmetry": 1.0}, "Ti1": {"Vzz_1e21_V_per_m2": 2.5, "asymmetry": 0.63, "Vzz_axis": "at 65° to its shortest bond (to O)", "isotope": "49Ti", "quadrupole_coupling_size_MHz": 14.9, "highest_NQR_line_MHz": 3.07}, "Ti2": {"Vzz_1e21_V_per_m2": -4.08, "asymmetry": 0.61, "Vzz_axis": "at 31° to its shortest bond (to O)", "isotope": "49Ti", "quadrupole_coupling_size_MHz": 24.4, "highest_NQR_line_MHz": 5.01}, "Ti3": {"Vzz_1e21_V_per_m2": -4.1, "asymmetry": 0.67, "Vzz_axis": "at 27° to its shortest bond (to O)", "isotope": "49Ti", "quadrupole_coupling_size_MHz": 24.5, "highest_NQR_line_MHz": 5.0}, "Ti4": {"Vzz_1e21_V_per_m2": 3.11, "asymmetry": 0.47, "Vzz_axis": "at 81° to its shortest bond (to O)", "isotope": "49Ti", "quadrupole_coupling_size_MHz": 18.6, "highest_NQR_line_MHz": 3.89}, "O1": {"Vzz_1e21_V_per_m2": -2.44, "asymmetry": 0.57, "isotope": "17O", "quadrupole_coupling_size_MHz": 1.51, "highest_NQR_line_MHz": 0.428}, "O2": {"Vzz_1e21_V_per_m2": 2.24, "asymmetry": 0.16, "isotope": "17O", "quadrupole_coupling_size_MHz": 1.39, "highest_NQR_line_MHz": 0.414}, "O3": {"Vzz_1e21_V_per_m2": 2.25, "asymmetry": 0.18, "isotope": "17O", "quadrupole_coupling_size_MHz": 1.4, "highest_NQR_line_MHz": 0.416}, "O4": {"Vzz_1e21_V_per_m2": 1.66, "asymmetry": 0.77, "isotope": "17O", "quadrupole_coupling_size_MHz": 1.03, "highest_NQR_line_MHz": 0.282}, "O5": {"Vzz_1e21_V_per_m2": 0.84, "asymmetry": 0.68, "isotope": "17O", "quadrupole_coupling_size_MHz": 0.521, "highest_NQR_line_MHz": 0.145}, "O6": {"Vzz_1e21_V_per_m2": -1.42, "asymmetry": 0.4, "isotope": "17O", "quadrupole_coupling_size_MHz": 0.878, "highest_NQR_line_MHz": 0.256}, "O7": {"Vzz_1e21_V_per_m2": -0.45, "asymmetry": 0.08, "isotope": "17O", "quadrupole_coupling_size_MHz": 0.276, "highest_NQR_line_MHz": 0.083}, "O8": {"Vzz_1e21_V_per_m2": -1.34, "asymmetry": 0.32, "isotope": "17O", "quadrupole_coupling_size_MHz": 0.832, "highest_NQR_line_MHz": 0.245}, "O9": {"Vzz_1e21_V_per_m2": -2.81, "asymmetry": 0.05, "isotope": "17O", "quadrupole_coupling_size_MHz": 1.74, "highest_NQR_line_MHz": 0.521}}}, "structure": {"cell": {"a": 19.281, "b": 3.764, "c": 12.091, "beta": 106.79}, "sites": [["Tl", "4i", 0.0108, 0, 0.3211], ["Tl", "4i", 0.0836, 0, 0.086], ["Ti", "4i", 0.2545, 0, 0.8326], ["Ti", "4i", 0.2961, 0, 0.6033], ["Ti", "4i", 0.3349, 0, 0.377], ["Ti", "4i", 0.371, 0, 0.1376], ["O", "4i", 0.156, 0, 0.8561], ["O", "4i", 0.1948, 0, 0.6418], ["O", "4i", 0.2314, 0, 0.4222], ["O", "4i", 0.2672, 0, 0.2006], ["O", "4i", 0.3152, 0, 0.9727], ["O", "4i", 0.3342, 0, 0.7575], ["O", "4i", 0.372, 0, 0.5376], ["O", "4i", 0.4092, 0, 0.3177], ["O", "4i", 0.4571, 0, 0.1236]], "relaxed_in": "r²SCAN", "starting_structure": "a measured one from the Crystallography Open Database"}, "ground_state": {"method": "r²SCAN", "program": "dft", "energy_above_hull_meV_per_atom": 1, "magnetic_order": "none"}, "notes_on_the_results": {"notes": ["Where the asymmetry is near 1, Vzz's sign and axis say little."]}, "run_times": {"this_property": ["r²SCAN single point with electric field gradients (30 atoms, 120 k-points): 16 s on 16 vCPUs (AMD EPYC)."]}}